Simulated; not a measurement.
{"property": "how strain changes a hop's barrier", "host": "zinc-blende ZnS", "formula": "ZnS", "defect": "Li on a site of Zn paired with a vacancy of Zn", "symbol": "Li_Zn–v_Zn", "method": "Plane-wave PAW DFT, in a supercell of 256 sites with one k-point away from Γ, Gaussian smearing of 0.01 eV and no symmetry, at 0 K and without vibrations, dispersion or spin–orbit coupling. The starts are the lowest form and the highest saddle of the lowest path for long-range travel that a search with elastic bands had found in r²SCAN, without strain and with an older build. That path keeps the vacancy within 5.3 Å of the guest. r²SCAN relaxed the atoms to 0.005 eV/Å without strain, and to 0.01 at each strain of the series. The saddle, to twice those forces, came from a minimum-mode search that tested its curvature and order once but not its ends, and was mostly followed by relaxations across that mode and our own Newton steps along it. HSE06 and PBEsol each moved the atoms again, without strain. Each method has its own lattice and elastic constants, and its cutoff's middle is 450 eV in r²SCAN, 390 eV in HSE06 and 390 eV in PBEsol. Each relaxed cell was searched for lower electronic states. A strained one starts from the unstrained structure and magnetic order, so another form may come lower under strain. Dipoles come from the stress less the perfect supercell's, averaged over the defect's own symmetry. Charged formation energies have Kumagai and Oba's correction, with r²SCAN's static permittivity and its slope in the strain. Their dipoles take the band edge's own slope, in place of the program's estimated offset. A barrier is a plain difference of energies.", "known_error": "This kind missed its check against measurements. The main methods missed five measured migration volumes, all small, by 93% of their mean size on average. Only one was in a host with a gap, germanium, where r²SCAN has the right sign but over twice the size. No saddle's anisotropy was checked. A migration volume can depend on the supercell's size, mostly in oxides and Ge. In r²SCAN a larger supercell changed 13 of 77 migration volumes by over 10% and 0.5 Å³, with a median of 19% among those. Ten of them were among the 32 in oxides, and two among the five in Ge.", "definitions": "Strain and stress are positive in tension. The conventional cell's a lies along x and its b in the plane of x and y, and tensors are listed as xx, yy, zz, yz, xz and xy. The elastic dipole is minus the formation energy's slope in the strain, with the atoms' chemical potentials fixed. The relaxation volume is that energy's slope in the pressure, where 1 Å³ is 6.24 meV/GPa. It's the crystal's change of volume at a fixed number of sites. An atom's listed neighbours are only its nearest, and may leave out bonds that are over about a tenth longer. So these volumes and the series leave out the new site that a vacancy's atom may take elsewhere, which its formation volume and enthalpy would include. A charged defect's values depend on where its electrons go, and have the Fermi level tied to the valence band's top unless they name the conduction band. Where a strain splits either edge, dipoles and slopes take its mean. The barrier is the saddle's energy over the lowest form's, which needn't lie beside it, and leaves out the defect's formation. The migration dipole is the saddle's less the mean over the lowest form's orientations, and a positive migration volume means that pressure raises the barrier. Under biaxial strain the crystal is a film on the named plane with a free face, and under uniaxial stress a bar along the named direction with free sides, both by linear elasticity. Slopes are for the printed orientation under each equivalent plane or direction. The series takes at each sign the one that lowers the energy most, as if the defect could turn, and does so for the form and the saddle separately, so it gives the easiest copy of this hop, which needn't be enough for long-range travel. The barrier's slopes hold only while a strain splits the lowest form's orientations by less than kT.", "notes": ["The guest and the vacancy have formal charges of one sign, so the pair may not stay together.", "This charge needn't be the stable one at a given Fermi level.", "In r²SCAN the correction for the charge's images gives +5 Å³ of the relaxation volume of the lowest form, which is less sure for that.", "In r²SCAN the correction for the charge's images gives +5 Å³ of the relaxation volume of the saddle, which is less sure for that."], "host_crystal": {"space_group": "F-43m", "a_b_c_Å": {"r²SCAN": [5.39, 5.39, 5.39], "HSE06": [5.425, 5.425, 5.425], "PBEsol": [5.357, 5.357, 5.357]}, "volume_per_atom_Å3": {"r²SCAN": 19.58, "HSE06": 19.96, "PBEsol": 19.21}, "bulk_modulus_GPa": {"r²SCAN": 79, "HSE06": 75, "PBEsol": 79}, "elastic_constants_in_r²SCAN_GPa": {"C11": 107, "C12": 64, "C44": 50}, "band_gap_eV": {"r²SCAN": 2.71, "HSE06": 3.28, "PBEsol": 2.09}, "gap_under_pressure_meV_per_GPa": {"r²SCAN": 58.5, "HSE06": 63.2, "PBEsol": 54.6}}, "lowest_form": {"charge": -3, "net_spin_μB": 0, "structure_in_r²SCAN": {"point_group_within_0.04_Å": "m", "in_words": "One Li has 4 S at 2.30 to 2.41 Å, and lies on a site of Zn, which in the perfect crystal has 4 neighbours at a mean 2.33 Å. A site of Zn, which in the perfect crystal has 4 neighbours at a mean 2.33 Å, is empty, with 4 S at 2.22 to 2.26 Å from its middle.", "nearest_atoms_Å": ["Li 1.31 -1.31 -0.02", "S -0.05 0.05 -1.28", "S -2.62 2.62 -1.28", "S -2.62 0.01 1.33", "S -0.01 2.62 1.33", "S 0.01 -2.74 1.40", "S 2.74 -0.01 1.40", "S 2.74 -2.74 -1.33"]}, "Bader_charges_and_volumes_in_r²SCAN": "Li +0.88 e and 3.4 Å³; the perfect host's S -0.97 e and 26.1 Å³; the perfect host's Zn +0.97 e and 13.1 Å³", "elastic_dipole_eV": {"r²SCAN": [-3.5, -3.5, -3.1, 0.0, 0.0, 0.2], "HSE06": [-2.4, -2.4, -2.0, 0.0, 0.0, 0.3], "PBEsol": [-4.8, -4.8, -4.5, 0.0, 0.0, 0.2]}, "relaxation_volume_Å3": {"r²SCAN": -6.8, "HSE06": -4.9, "PBEsol": -9.5}, "relaxation_volume_with_the_Fermi_level_at_the_conduction_band_Å3": {"r²SCAN": -34.9, "HSE06": -35.2, "PBEsol": -35.8}}, "saddle": {"charge": -3, "net_spin_μB": 0, "structure_in_r²SCAN": {"point_group_within_0.04_Å": "m", "in_words": "One Li has 4 S at 2.25 to 2.37 Å, and lies on a site of Zn, which in the perfect crystal has 4 neighbours at a mean 2.33 Å. One Zn lies between the sites, with 1 S at 2.16 Å. A site of Zn, which in the perfect crystal has 4 neighbours at a mean 2.33 Å, is empty, with 3 S at 2.24 to 2.30 Å and 1 S at 2.50 Å from its middle. A second has the same distances.", "nearest_atoms_Å": ["Zn -0.43 1.10 -0.43", "Li 1.08 -2.21 1.08", "S -0.29 -1.05 -0.29", "S 2.31 -0.75 -2.96", "S -2.96 -0.75 2.31", "S 2.22 1.91 -0.31", "S -0.31 1.91 2.22", "S -0.37 1.93 -2.88", "S -2.88 1.93 -0.37", "S 2.40 -0.78 2.40", "S 2.42 -3.55 -0.35", "S -0.35 -3.55 2.42"]}, "Bader_charges_and_volumes_in_r²SCAN": "Li +0.87 e and 3.3 Å³; Zn +1.00 e and 13.0 Å³", "elastic_dipole_eV": {"r²SCAN": [-5.7, -0.7, -5.7, 0.1, 1.4, 0.1], "HSE06": [-4.6, 0.4, -4.6, 0.1, 1.4, 0.1], "PBEsol": [-7.1, -2.2, -7.1, 0.1, 1.4, 0.1]}, "relaxation_volume_Å3": {"r²SCAN": -8.2, "HSE06": -6.3, "PBEsol": -11.1}, "relaxation_volume_with_the_Fermi_level_at_the_conduction_band_Å3": {"r²SCAN": -36.3, "HSE06": -36.6, "PBEsol": -37.3}}, "hop": {"largest_moves_between_its_ends": "Zn by (-2.5, 0.0, 2.5) Å", "barrier_eV": {"r²SCAN": 1.19, "HSE06": 1.19, "PBEsol": 1.16}, "migration_dipole_eV": {"r²SCAN": [-2.4, 2.6, -2.4, 0.1, 1.4, 0.1], "HSE06": [-2.3, 2.7, -2.3, 0.1, 1.4, 0.1], "PBEsol": [-2.4, 2.5, -2.4, 0.1, 1.4, 0.1]}, "migration_volume_Å3": {"r²SCAN": -1.4, "HSE06": -1.4, "PBEsol": -1.5}, "slopes_of_the_barrier": {"meV_per_%_of_biaxial_strain": {"(0 0 1), (1 0 0)": {"r²SCAN": -31, "HSE06": -31, "PBEsol": -30}, "(0 1 0)": {"r²SCAN": 78, "HSE06": 78, "PBEsol": 77}}, "meV_per_%_of_strain_under_uniaxial_stress": {"[1 1 0], [0 1 1]": {"r²SCAN": -17, "HSE06": -17, "PBEsol": -16}, "[1 -1 0], [0 1 -1]": {"r²SCAN": -15, "HSE06": -15, "PBEsol": -14}, "[1 0 -1]": {"r²SCAN": 54, "HSE06": 53, "PBEsol": 53}, "[1 0 1]": {"r²SCAN": 27, "HSE06": 26, "PBEsol": 26}}}, "classical_rates_with_an_assumed_prefactor_of_1e13_per_s": {"at_400_°C": {"log10_of_hops_per_s": {"r²SCAN": 4.1, "HSE06": 4.1, "PBEsol": 4.3}, "factor_at_1_GPa_of_pressure": {"r²SCAN": 1.2, "HSE06": 1.2, "PBEsol": 1.2}, "range_of_the_methods_in_decades": 0.3}}}, "agreement_of_the_methods": "Each of the defect's volumes and slopes has 3 methods. Of the 11 that aren't close to zero, they agree on every sign, and their range is a median 3% of the largest size.", "series_in_r²SCAN": {"hydrostatic_pressure": {"volume_change_%": [-1.5, 0.0, 1.5], "pressure_GPa": [1.22, 0.0, -1.14], "lowest_form": {"mean_distance_from_Li_to_its_4_nearest_S_Å": [2.354, 2.375, 2.395], "mean_distance_from_an_empty_site_of_Zn_to_its_neighbours_Å": [2.212, 2.251, 2.291]}, "saddle": {"mean_distance_from_Li_to_its_4_nearest_S_Å": [2.318, 2.339, 2.36], "mean_distance_from_an_empty_site_of_Zn_to_its_neighbours_less_any_that_has_left_its_site_Å": [2.296, 2.324, 2.356]}, "barrier_eV": [1.179, 1.192, 1.199]}, "biaxial_strain_on_(0 0 1)_unless_another_is_named": {"strain_%": [-2.0, -1.0, 0.0, 1.0, 2.0], "stress_GPa": [-2.03, -0.98, 0.0, 0.92, 1.78], "volume_change_per_unit_strain": 0.8, "lowest_form": {"plane": ["(0 0 1)", "(0 0 1)", null, "(0 1 0)", "(0 1 0)"], "mean_distance_from_Li_to_its_4_nearest_S_Å": [2.356, 2.365, 2.375, 2.387, 2.399], "mean_distance_from_an_empty_site_of_Zn_to_its_neighbours_Å": [2.214, 2.232, 2.251, 2.277, 2.298]}, "saddle": {"plane": ["(0 1 0)", "(0 1 0)", null, "(0 0 1)", "(0 0 1)"], "mean_distance_from_Li_to_its_4_nearest_S_Å": [2.317, 2.328, 2.339, 2.35, 2.362], "mean_distance_from_an_empty_site_of_Zn_to_its_neighbours_less_any_that_has_left_its_site_Å": [2.294, 2.308, 2.324, 2.339, 2.356]}, "barrier_eV": [1.038, 1.117, 1.192, 1.157, 1.11]}, "uniaxial_stress_along_[1 1 0]_unless_another_is_named": {"strain_%": [-1.0, 0.0, 1.0], "stress_GPa": [-0.99, 0.0, 0.96], "volume_change_per_unit_strain": 0.41, "lowest_form": {"direction": ["[1 -1 0]", null, "[1 0 -1]"], "mean_distance_from_Li_to_its_4_nearest_S_Å": [2.37, 2.375, 2.38], "mean_distance_from_an_empty_site_of_Zn_to_its_neighbours_Å": [2.242, 2.251, 2.263]}, "saddle": {"direction": ["[1 0 -1]", null, "[1 1 0]"], "mean_distance_from_Li_to_its_4_nearest_S_Å": [2.333, 2.339, 2.345], "mean_distance_from_an_empty_site_of_Zn_to_its_neighbours_less_any_that_has_left_its_site_Å": [2.314, 2.324, 2.332]}, "barrier_eV": [1.141, 1.192, 1.173]}}, "run_times": ["r²SCAN relaxation and search for lower states of the perfect supercell, in the DFT code (256 atoms): 191 s on 32 vCPUs (AMD EPYC).", "r²SCAN relaxation and search for lower states, in the DFT code (255 atoms): 284 s on 32 vCPUs (AMD EPYC 9755).", "r²SCAN relaxations and searches for lower states under strain of the perfect supercell, in the DFT code, 6 runs (256 atoms): 303 to 923 s each on 32 vCPUs (AMD EPYC, Intel Xeon).", "r²SCAN relaxations and searches for lower states under strain, in the DFT code (255 atoms): 2,167 s on 32 vCPUs (AMD EPYC 9755).", "r²SCAN saddle search and search for lower states, in the DFT code (255 atoms): 1,350 s on 32 vCPUs (AMD EPYC 9755).", "r²SCAN saddle searches and searches for lower states under strain, in the DFT code (255 atoms): 2,490 s on 32 vCPUs (AMD EPYC 9755).", "HSE06 relaxation and search for lower states of the perfect supercell, in the DFT code (256 atoms): 50 s on one H200.", "HSE06 relaxation and search for lower states, in the DFT code (255 atoms): 60 s on one H100.", "HSE06 saddle search and search for lower states, in the DFT code (255 atoms): 62 s on one H100.", "PBEsol relaxation and search for lower states of the perfect supercell, in the DFT code (256 atoms): 278 s on 16 vCPUs (Intel Xeon).", "PBEsol relaxation and search for lower states, in the DFT code (255 atoms): 619 s on 16 vCPUs (Intel Xeon Platinum 8124M).", "PBEsol saddle search and search for lower states, in the DFT code (255 atoms): 439 s on 16 vCPUs (Intel Xeon Platinum 8488C)."]}